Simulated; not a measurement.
{"formula": "Co3AlC", "space_group": "Pm-3m", "property": "Bader charges", "method": {"name": "r²SCAN, with Bader's analysis of the density", "program": "our DFT code", "known_error": "In our tests on over 100 crystals, our DFT code's and VASP's mean charges of an element differed by 0.01 e in the median, and by about 0.3 e at most, in perchlorates, where our DFT code's match a calculation with all the electrons."}, "notes": ["A Bader charge is not an oxidation state: in a salt it's usually smaller, and in an alloy it also counts how the atoms share the space.", "Our own script averages the atoms' charges, and gives any maximum of the density on a bond between two like atoms of a non-metal or metalloid to those atoms.", "Electrons between the atoms, as in an electride, count as an atom's unless the density has a maximum there.", "The remaining notes are on the crystal's structure and ground state.", "r²SCAN puts the magnetic metals Cr, Fe and Co too low in energy beside many of their compounds, so one that has been made can seem unstable, most of all where that element is among its competing phases.", "r²SCAN can give a metal moments that are too large, or that the real one lacks, and can choose the wrong order."], "values": {"mean_charges_e": {"Co": -0.16, "Al": 1.67, "C": -1.18}, "mean_basin_volumes_Å3": {"Co": 12.2, "Al": 7.2, "C": 7.7}}, "structure": {"cell": {"a": 3.718}, "sites": [["Co", "3c", 0, 0.5, 0.5], ["Al", "1a", 0, 0, 0], ["C", "1b", 0.5, 0.5, 0.5]], "relaxed_in": "r²SCAN", "starting_structure": "a calculated one from the Materials Project"}, "ground_state": {"method": "r²SCAN", "program": "our DFT code", "energy_above_hull_meV_per_atom": 112, "magnetic_order": "ferromagnetic"}, "run_times": {"this_property": ["Our DFT code, r²SCAN single point with Bader charges (5 atoms, 2,048 k-points, spin-polarised): 31 s on 4 vCPUs (AMD EPYC)."]}}